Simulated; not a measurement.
{"formula": "RbFeO2", "space_group": "Pbca", "property": "electric field gradients and quadrupole couplings", "method": {"name": "r²SCAN+U (U = 2.5 eV on Fe)", "program": "dft", "known_error": "In our tests on 74 crystals, none a known magnet or with a U, 83 quadrupole couplings lay typically 10% from the measured ones, but small ones can be far off, and in four salts with nearly degenerate d orbitals Fe's Mössbauer splittings were mostly 1.6 to 3 times too large."}, "notes": ["The gradients are for atoms at rest. Vzz is the tensor's principal value of largest size. A coupling is the size of eQVzz/h, for the isotope's tabulated quadrupole moment Q (Stone, IAEA, INDC(NDS)-0833, 2021). A site's number counts its element's sites in the structure's order.", "The gradients are those of the magnetic state, whose order, uneven filling of the orbitals or slight distortion can give a site a gradient or an asymmetry that the structure's symmetry forbids. Where it makes a site's atoms differ, the largest is given. An NQR line leaves out the hyperfine field of that order, which would split it.", "The remaining notes are on the crystal's structure and ground state.", "In our tests on oxides, the gap in r²SCAN with a U missed measured ones by 0.5 eV on average, and was about as often too wide as too narrow.", "r²SCAN+U can choose the wrong magnetic order, or give one to a crystal that really has none."], "caution": "Some of these results are doubtful; see the notes after them.", "structure": {"cell": {"a": 5.713, "b": 11.489, "c": 16.424}, "sites": [["Rb", "8c", 0.1942, 0.2384, 0.1857], ["Rb", "8c", 0.247, 0.0131, 0.5628], ["Fe", "8c", 0.2113, 0.2387, 0.4366], ["Fe", "8c", 0.2448, 0.0062, 0.8116], ["O", "8c", 0.0536, 0.52, 0.2212], ["O", "8c", 0.0854, 0.7123, 0.0191], ["O", "8c", 0.1742, 0.5971, 0.3962], ["O", "8c", 0.1953, 0.1577, 0.8493]], "relaxed_in": "r²SCAN+U (U = 2.5 eV on Fe)", "starting_structure": "a measured one from the Crystallography Open Database"}, "values": {"sites": {"Rb1": {"Vzz_1e21_V_per_m2": 2.63, "asymmetry": 0.97, "Vzz_axis": "at 74° to its shortest bond (to O)", "isotope": "87Rb", "quadrupole_coupling_size_MHz": 8.47, "highest_NQR_line_MHz": 4.86}, "Rb2": {"Vzz_1e21_V_per_m2": -3.66, "asymmetry": 0.07, "Vzz_axis": "at 71° to its shortest bond (to O)", "isotope": "87Rb", "quadrupole_coupling_size_MHz": 11.8, "highest_NQR_line_MHz": 5.91}, "Fe1": {"Vzz_1e21_V_per_m2": -1.12, "asymmetry": 0.99}, "Fe2": {"Vzz_1e21_V_per_m2": 1.04, "asymmetry": 0.49}, "O1": {"Vzz_1e21_V_per_m2": 4.13, "asymmetry": 0.08, "isotope": "17O", "quadrupole_coupling_size_MHz": 2.56, "highest_NQR_line_MHz": 0.766}, "O2": {"Vzz_1e21_V_per_m2": 4.36, "asymmetry": 0.03, "isotope": "17O", "quadrupole_coupling_size_MHz": 2.7, "highest_NQR_line_MHz": 0.809}, "O3": {"Vzz_1e21_V_per_m2": 4.4, "asymmetry": 0.14, "isotope": "17O", "quadrupole_coupling_size_MHz": 2.72, "highest_NQR_line_MHz": 0.814}, "O4": {"Vzz_1e21_V_per_m2": 4.16, "asymmetry": 0.13, "isotope": "17O", "quadrupole_coupling_size_MHz": 2.57, "highest_NQR_line_MHz": 0.769}}}, "ground_state": {"method": "r²SCAN+U", "program": "dft", "energy_above_hull_meV_per_atom": 0, "magnetic_order": "antiferromagnetic"}, "notes_on_the_results": {"notes": ["Where the asymmetry is near 1, Vzz's sign and axis say little."]}, "run_times": {"this_property": ["r²SCAN+U single point with electric field gradients (64 atoms, 40 k-points, spin-polarised): 4.8 min on 16 vCPUs (AMD EPYC)."]}}